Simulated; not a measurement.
{"material": "amorphous SiO₂/largely crystalline HfO₂ with an oxide layer of 75% Li and 25% Mo", "family": "dipole layers between amorphous silica and largely crystalline hafnia", "design": {"dopant": "Mo", "codopant": "Li", "share": 75}, "added_cations_1e14_per_cm2": {"Li": 5.44, "Mo": 1.81}, "method": "Learned potentials made this structure. NEP89 quenched the two films, and PET-MAD relaxed them, and then, with every mass set to 25 u, melted the middle of the stack at 5000 K, held it at 3200 K for 4.5 ps, cooled it to 1400 K in 9 ps and then to 100 K, and relaxed it. r²SCAN at 500 eV (PAW, Γ point, dipole correction) then relaxed it for up to 12 steps, towards 0.12 eV/Å. Atoms tagged 0 stayed where the potentials put them, and those tagged 2 moved as one body. The undoped stacks' and crystalline oxides' values were calculated beforehand in the DFT code, with the same PAW files. A threshold shift is the vacuum step of a blank, which is the same stack with a layer of HfO₂, less this stack's.", "check_against_measurements": "This method missed its check: for six elements, differences between mean shifts were 0.32 V off, where 0.25 was allowed and predicting no change gives 0.44. That supports a large change's direction, and not its size. The other quantities are unchecked. No measured shift was compared for Li. No measured shift was compared for Mo.", "limits": "There is no silicon channel, gate metal or fixed charge, and the layer was put at the interface by hand. The potentials have no explicit long-range electrostatics. PET-MAD's energies favour large dipoles more than r²SCAN's do, so it probably exaggerates differences between layers. The slab's free faces can set its gap. The melt's height is fixed by an assumed volume for each oxide, which the added thickness mostly repeats.", "note": "This is one small glass. Its step scatters from glass to glass by 0.6 to 1.2 V, depending on the layer, so only the mean of many is a prediction. A state's shares are as the DFT code divides it among the atoms, and another division would give other shares.", "zero_of_the_shifts": "The blank only adds HfO₂ to HfO₂, which should shift nothing, yet its vacuum step lies 0.26 ± 0.05 V from that of the stack with no layer, for an unknown cause. So the zero of these shifts is unsure by about that much, and those from the blank were mostly more negative than the measured ones.", "threshold_shift_of_all_cells_V": {"mean": -0.818, "standard_error": 0.082, "cells": 128, "mean_from_the_stack_with_no_layer": -0.553}, "r2SCAN": {"vacuum_step_hafnia_less_silica_eV": -1.348, "slab_gap_eV": 1.02, "highest_filled_state_shares": {"O": 0.92, "Si": 0.05, "Hf": 0.0, "Li": 0.03, "Mo": 0.0}, "lowest_empty_state_shares": {"O": 0.37, "Si": 0.0, "Hf": 0.03, "Li": 0.0, "Mo": 0.6}, "threshold_shift_V": 0.053, "largest_force_left_eV_per_angstrom": 0.08, "dopants": {"Li": {"effective_coordination_number": 3.17, "oxygen_bond_angstrom": 1.943, "share_of_its_oxygens_on_Si": 0.65, "share_of_its_oxygens_on_Hf": 0.35}, "Mo": {"effective_coordination_number": 3.83, "oxygen_bond_angstrom": 1.786, "share_of_its_oxygens_on_Si": 0.0, "share_of_its_oxygens_on_Hf": 0.75}}, "Si_O_Si_bridges": 42, "oxygens_on_one_Si": 12, "O_O_bonds": 0}, "structure_from_the_learned_potentials": {"cell_angstrom": [10.5, 10.5, 28.0], "elements": "O O Si O O O O Si O O O Si O O O Si O Si Si O O O O O O O Si O Si Si O O O Si O O Si O Si O Si O O O O Si O O Si O Si O O O O Si O O Si O O Si Si O O Si Si O Si Si O O O O Hf O O O O O O O O O Hf Hf O Hf Hf O O Hf O Hf O O O Hf O Hf Hf O O O O O O Hf Hf O O O Hf Hf O O Hf O Hf O O Hf O O O Hf O O O O Hf Hf O Hf O O O Hf O O O O Hf Hf O O Li O Li Li O O O O Li O O Mo Li Mo Li", "tags": "10001001100001100100101100100110101011111001100111110011100001001111001122121112221222121112211211212121222122111212121122221221111222112111212111111111111111111", "positions_angstrom": [[6.428, 9.121, 9.903], [10.329, 9.98, 5.47], [3.38, 1.358, 6.173], [6.757, 5.049, 8.367], [0.567, 9.362, 10.034], [6.169, 8.656, 5.669], [4.841, 9.188, 7.852], [3.541, 7.992, 11.661], [7.768, 6.485, 14.802], [3.032, 5.545, 5.244], [8.821, 7.913, 5.546], [7.364, 7.682, 6.213], [7.902, 3.769, 6.398], [8.567, 7.675, 10.381], [2.92, 2.08, 10.365], [0.332, 0.782, 6.288], [10.494, 8.426, 7.578], [4.072, 2.076, 9.228], [10.331, 9.633, 8.667], [9.469, 2.91, 8.394], [9.18, 4.672, 10.53], [4.723, 3.605, 8.994], [6.112, 4.85, 11.048], [5.007, 0.769, 9.636], [10.488, 4.592, 6.69], [1.016, 7.548, 5.279], [10.134, 3.777, 9.718], [3.54, 8.05, 5.907], [9.413, 3.357, 6.833], [5.116, 5.373, 12.269], [1.922, 5.287, 13.785], [0.295, 0.471, 7.892], [0.382, 2.577, 10.495], [10.304, 8.426, 5.948], [4.718, 6.871, 11.842], [1.853, 0.997, 5.852], [10.393, 10.175, 11.401], [3.667, 8.994, 12.924], [1.62, 2.011, 11.34], [3.215, 6.163, 16.884], [2.781, 3.923, 13.432], [9.912, 2.078, 5.966], [6.963, 6.157, 5.909], [7.109, 2.738, 9.956], [0.873, 4.734, 9.16], [3.625, 4.202, 6.011], [1.872, 6.428, 7.41], [1.203, 0.521, 11.857], [7.763, 8.535, 9.241], [3.839, 8.878, 10.264], [6.234, 4.022, 9.59], [9.495, 4.489, 14.808], [3.558, 1.579, 7.78], [3.666, 2.724, 5.321], [5.684, 5.322, 13.795], [4.975, 9.651, 9.416], [1.822, 2.87, 12.685], [4.324, 0.111, 5.706], [2.386, 6.914, 5.926], [5.187, 4.408, 6.378], [7.48, 7.823, 7.812], [8.873, 7.764, 11.991], [4.714, 9.126, 6.25], [2.556, 3.998, 7.234], [6.386, 2.991, 15.274], [9.297, 5.995, 14.362], [7.352, 8.081, 14.346], [10.357, 6.956, 15.158], [6.7, 4.818, 6.755], [1.29, 4.928, 7.646], [9.449, 6.391, 12.751], [8.712, 9.802, 8.806], [6.346, 5.752, 22.691], [1.096, 8.506, 20.93], [4.146, 9.248, 14.811], [1.088, 5.778, 20.739], [9.111, 0.528, 11.055], [5.976, 1.441, 17.683], [0.828, 7.282, 17.486], [4.6, 8.507, 20.919], [4.598, 0.532, 20.734], [6.346, 0.501, 22.686], [3.317, 3.361, 14.837], [2.844, 5.753, 22.685], [9.849, 9.625, 21.228], [8.094, 1.788, 22.324], [3.281, 1.486, 17.656], [8.095, 7.037, 22.321], [2.658, 8.274, 17.571], [7.47, 8.105, 12.722], [4.348, 0.664, 15.021], [4.596, 1.79, 22.317], [4.595, 3.256, 20.928], [4.642, 0.183, 18.513], [2.526, 8.111, 15.447], [9.846, 8.19, 22.756], [8.648, 7.529, 17.899], [7.873, 0.648, 18.499], [6.344, 8.193, 22.743], [4.486, 5.56, 18.49], [4.596, 7.042, 22.312], [6.077, 6.417, 17.377], [6.344, 2.942, 22.752], [8.601, 8.828, 14.971], [1.092, 3.253, 20.928], [9.843, 5.748, 22.691], [8.102, 8.502, 20.93], [1.704, 6.155, 15.554], [9.841, 4.372, 21.221], [9.842, 2.94, 22.748], [6.313, 4.642, 19.19], [9.818, 4.879, 18.919], [7.907, 5.86, 18.552], [2.842, 4.374, 21.221], [4.957, 4.132, 16.979], [2.849, 8.192, 22.742], [4.35, 2.276, 16.155], [9.849, 0.5, 22.7], [9.648, 3.537, 16.786], [2.686, 9.87, 19.098], [2.843, 2.942, 22.748], [2.849, 9.625, 21.217], [8.101, 0.526, 20.743], [4.597, 5.777, 20.735], [8.612, 10.21, 17.046], [1.094, 1.789, 22.32], [2.85, 0.501, 22.685], [5.863, 8.281, 14.85], [2.147, 7.276, 11.401], [6.385, 9.823, 19.154], [6.238, 5.159, 15.739], [6.346, 4.374, 21.222], [8.092, 3.249, 20.928], [1.093, 7.039, 22.32], [4.33, 9.284, 17.094], [8.509, 2.469, 18.113], [8.093, 5.777, 20.739], [1.286, 5.629, 18.618], [9.956, 10.296, 19.137], [2.982, 7.048, 19.097], [1.091, 0.53, 20.739], [0.6, 2.027, 17.96], [6.352, 9.625, 21.217], [9.659, 8.594, 16.634], [10.03, 8.864, 12.3], [0.912, 4.659, 16.793], [6.685, 3.212, 17.936], [1.032, 9.835, 17.156], [7.53, 1.461, 11.442], [1.664, 7.679, 9.719], [3.862, 4.336, 12.296], [2.839, 4.42, 19.096], [7.157, 0.488, 14.08], [9.215, 2.017, 15.452], [7.888, 4.104, 11.551], [7.933, 2.759, 12.842], [7.934, 4.676, 16.884], [7.725, 2.046, 14.417], [8.517, 1.457, 9.373], [1.059, 0.495, 18.584], [1.026, 6.135, 12.225]]}, "structure_after_r2SCAN": {"cell_angstrom": [10.5, 10.5, 28.0], "elements": "O O Si O O O O Si O O O Si O O O Si O Si Si O O O O O O O Si O Si Si O O O Si O O Si O Si O Si O O O O Si O O Si O Si O O O O Si O O Si O O Si Si O O Si Si O Si Si O O O O Hf O O O O O O O O O Hf Hf O Hf Hf O O Hf O Hf O O O Hf O Hf Hf O O O O O O Hf Hf O O O Hf Hf O O Hf O Hf O O Hf O O O Hf O O O O Hf Hf O Hf O O O Hf O O O O Hf Hf O O Li O Li Li O O O O Li O O Mo Li Mo Li", "tags": "10001001100001100100101100100110101011111001100111110011100001001111001122121112221222121112211211212121222122111212121122221221111222112111212111111111111111111", "positions_angstrom": [[6.412, 9.135, 9.891], [10.329, 9.98, 5.47], [3.38, 1.358, 6.173], [6.757, 5.049, 8.367], [0.586, 9.426, 10.032], [6.169, 8.656, 5.669], [4.841, 9.188, 7.852], [3.519, 8.083, 11.606], [7.717, 6.704, 14.73], [3.032, 5.545, 5.244], [8.821, 7.913, 5.546], [7.364, 7.682, 6.213], [7.902, 3.769, 6.398], [8.571, 7.715, 10.334], [2.918, 2.096, 10.365], [0.332, 0.782, 6.288], [10.494, 8.426, 7.578], [4.066, 2.086, 9.224], [10.331, 9.633, 8.667], [9.469, 2.91, 8.394], [9.236, 4.734, 10.51], [4.723, 3.605, 8.994], [6.099, 4.915, 11.006], [5.013, 0.791, 9.627], [10.488, 4.592, 6.69], [1.016, 7.548, 5.279], [10.142, 3.782, 9.704], [3.54, 8.05, 5.907], [9.413, 3.357, 6.833], [5.088, 5.493, 12.175], [1.813, 5.453, 13.637], [0.295, 0.471, 7.892], [0.367, 2.571, 10.484], [10.304, 8.426, 5.948], [4.718, 6.985, 11.716], [1.853, 0.997, 5.852], [10.4, 10.232, 11.391], [3.688, 9.132, 12.819], [1.616, 2.052, 11.335], [3.169, 6.438, 16.74], [2.709, 4.103, 13.333], [9.912, 2.078, 5.966], [6.963, 6.157, 5.909], [7.113, 2.774, 9.978], [0.908, 4.698, 9.158], [3.625, 4.202, 6.011], [1.872, 6.428, 7.41], [1.198, 0.575, 11.889], [7.75, 8.571, 9.214], [3.771, 8.932, 10.177], [6.227, 4.036, 9.582], [9.393, 4.667, 14.762], [3.558, 1.579, 7.78], [3.666, 2.724, 5.321], [5.651, 5.5, 13.695], [4.972, 9.682, 9.393], [1.805, 2.968, 12.645], [4.324, 0.111, 5.706], [2.386, 6.914, 5.926], [5.187, 4.408, 6.378], [7.48, 7.823, 7.812], [8.839, 7.868, 11.933], [4.714, 9.126, 6.25], [2.556, 3.998, 7.234], [6.365, 3.225, 15.165], [9.23, 6.166, 14.293], [7.302, 8.291, 14.243], [10.302, 7.141, 15.046], [6.7, 4.818, 6.755], [1.29, 4.928, 7.646], [9.355, 6.475, 12.675], [8.709, 9.828, 8.787], [6.273, 6.036, 22.554], [1.023, 8.79, 20.793], [4.109, 9.5, 14.696], [1.014, 6.062, 20.602], [9.105, 0.563, 11.048], [5.913, 1.691, 17.534], [0.772, 7.59, 17.365], [4.527, 8.792, 20.781], [4.525, 0.817, 20.596], [6.273, 0.786, 22.549], [3.267, 3.637, 14.76], [2.77, 6.038, 22.548], [9.775, 9.91, 21.091], [8.021, 2.073, 22.186], [3.22, 1.737, 17.508], [8.022, 7.322, 22.183], [2.616, 8.517, 17.409], [7.433, 8.27, 12.624], [4.289, 0.927, 14.855], [4.523, 2.075, 22.18], [4.521, 3.541, 20.791], [4.573, 0.446, 18.38], [2.469, 8.362, 15.299], [9.772, 8.475, 22.618], [8.61, 7.754, 17.734], [7.79, 0.896, 18.356], [6.27, 8.477, 22.605], [4.419, 5.817, 18.356], [4.522, 7.327, 22.175], [6.022, 6.675, 17.264], [6.27, 3.227, 22.615], [8.554, 9.052, 14.845], [1.018, 3.538, 20.79], [9.77, 6.033, 22.554], [8.029, 8.787, 20.793], [1.673, 6.388, 15.385], [9.768, 4.657, 21.083], [9.769, 3.225, 22.611], [6.234, 4.897, 19.062], [9.751, 5.134, 18.784], [7.826, 6.122, 18.425], [2.769, 4.658, 21.083], [4.897, 4.374, 16.869], [2.776, 8.476, 22.604], [4.319, 2.514, 16.025], [9.776, 0.784, 22.562], [9.607, 3.784, 16.726], [2.601, 10.135, 18.951], [2.77, 3.226, 22.61], [2.776, 9.909, 21.079], [8.028, 0.811, 20.605], [4.524, 6.062, 20.598], [8.558, 10.426, 16.936], [1.021, 2.073, 22.182], [2.777, 0.785, 22.547], [5.82, 8.516, 14.749], [2.123, 7.372, 11.364], [6.304, 10.087, 19.021], [6.192, 5.382, 15.642], [6.273, 4.658, 21.085], [8.019, 3.534, 20.791], [1.02, 7.324, 22.182], [4.271, 9.56, 16.948], [8.446, 2.71, 18.037], [8.02, 6.061, 20.601], [1.216, 5.917, 18.481], [9.92, 10.576, 18.97], [2.924, 7.32, 18.953], [1.018, 0.815, 20.601], [0.568, 2.317, 17.858], [6.279, 9.91, 21.08], [9.616, 8.83, 16.488], [10.03, 8.914, 12.275], [0.853, 4.957, 16.669], [6.632, 3.475, 17.816], [0.975, 10.173, 16.951], [7.592, 1.582, 11.49], [1.91, 7.92, 9.641], [3.811, 4.489, 12.209], [2.761, 4.702, 18.962], [7.142, 0.715, 14.018], [9.2, 2.215, 15.442], [7.908, 4.271, 11.53], [8.042, 2.934, 12.799], [7.862, 4.901, 16.802], [7.737, 2.262, 14.371], [8.483, 1.459, 9.369], [1.002, 0.747, 18.403], [0.906, 6.18, 11.998]]}, "run_times": ["melt and quench of 2 cells with the learned potential PET-MAD, 64 runs (161 atoms): 2,026 to 5,312 s each on 4 vCPUs (AMD EPYC, Intel Xeon).", "r²SCAN relaxation, 128 runs (161 atoms): 101 to 1,311 s each on 16 vCPUs (AMD EPYC, Intel Xeon).", "HSE06 single point, 4 runs (161 atoms): 416 to 1,036 s each on 16 vCPUs (AMD EPYC, Intel Xeon)."]}